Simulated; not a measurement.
{"formula": "K11LiMn4O16", "space_group": "I-42m", "property": "refractive index and optical absorption", "method": {"name": "r²SCAN+U by independent particles, moved to HSE06's gap, without excitons, local fields, phonons or spin–orbit coupling", "program": "dft", "known_error": "We have no test on magnets, and in our tests on 54 other crystals with direct gaps over 1.2 eV, it missed the refractive index measured below the gap by 3% on average."}, "notes": ["In a magnet one shift for all transitions is crude, and those within an ion's own shell, which colour many such crystals, are missing.", "The onsets share the error of HSE06's gap. In our tests on 44 magnetic insulators of 3d metals, HSE06 missed the measured gap, mostly an edge of absorption, by 0.7 eV on average, and was usually too wide.", "Coordinates of k are in the reciprocal axes of the conventional cell.", "The remaining notes are on the crystal's structure and ground state.", "In our tests on oxides, the gap in r²SCAN with a U missed measured ones by 0.5 eV on average, and was about as often too wide as too narrow.", "r²SCAN+U can choose the wrong magnetic order, or give one to a crystal that really has none."], "caution": "Some of these results are doubtful; see the notes after them.", "values": {"refractive_index_at_long_wavelengths": 1.76, "electronic_permittivity": 3.09, "refractive_index_at_589_nm": 1.8, "birefringence_at_long_wavelengths": 0.001, "birefringence_at_589_nm": 0.002, "abbe_number": 22, "onset_of_direct_absorption_at_1_per_μm_eV": 3.82, "onset_above_band_gap_eV": 0.03, "onset_of_direct_absorption_at_10_per_μm_eV": 3.83, "direct_absorption_at_589_nm_per_μm": 0, "efficiency_of_an_ideal_solar_cell_0.5_μm_thick_by_direct_absorption_percent": 0.2}, "structure": {"cell": {"a": 7.876, "c": 17.187}, "sites": [["K", "2a", 0, 0, 0], ["K", "4c", 0, 0.5, 0], ["K", "4d", 0, 0.5, 0.25], ["K", "4e", 0, 0, 0.2123], ["K", "8i", 0.197, 0.197, 0.3776], ["Li", "2b", 0, 0, 0.5], ["Mn", "8i", 0.2415, 0.2415, 0.1254], ["O", "8i", 0.1428, 0.1428, 0.5612], ["O", "8i", 0.21, 0.21, 0.7189], ["O", "16j", 0.0315, 0.2769, 0.1129]], "relaxed_in": "r²SCAN+U (U = 1.7 eV on Mn)", "starting_structure": "a measured one from the Crystallography Open Database"}, "ground_state": {"method": "r²SCAN+U", "program": "dft", "energy_above_hull_meV_per_atom": 7, "magnetic_order": "antiferromagnetic", "kind_of_order_is_decided_in_this_method": false}, "notes_on_the_results": {"notes": ["Every transition is moved up by 1.45 eV, which makes the least direct gap 3.82 eV, as in HSE06. The band gap in HSE06 is 3.78 eV, and without phonons nothing is absorbed between the two.", "The transition across r²SCAN+U's least direct gap, at a point near k = (0.26, 0.08, 0.8), is weak: its Kane energy 2|p|²/m is 0.07 eV, as a mean over polarisations (0.07 across c and 0.09 along c). No transition at that point up to 3.0 eV higher has a mean Kane energy of 1 eV. But absorption is strong just above that gap, so the transition across the least direct gap doesn't describe the edge.", "Up to 11 eV, the mean ε₂, smoothed, has peaks of 1.5 at 4.1 eV, 3.1 at 6.0 eV, 5.4 at 7.6 eV and 5.6 at 8.6 eV.", "The order of its spins splits polarisations that the given structure makes alike, so the spread of the onsets is unsure, and the birefringence may owe something to that order.", "The remaining notes are on the crystal's structure and ground state.", "The magnetic order is undecided, since the lowest states are too close to rank with confidence.", "The gap depends on the order: in r²SCAN+U and on the same k-points, another state, with a net moment of 4.0 μB per formula unit, has a gap that is 0.13 eV narrower."]}, "run_times": {"this_property": ["HSE06 single point with band energies (32 atoms, 16 k-points, bands at 4 k-points, spin-polarised): 2.9 min on 16 vCPUs (AMD EPYC).", "r²SCAN+U single point with independent-particle optics, 2 runs (32 atoms, 75 k-points, spin-polarised): 3.2 min (1 k-point for the optics, 68 empty bands) and 36 min (128 empty bands) on 16 vCPUs.", "Together these used 11 vCPU-hours."]}}